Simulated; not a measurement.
{"property": "core-level binding energies and their shifts (XPS)", "surface": "bare W(110)", "species": "AlMe2(OiPr) (isopropoxodimethylaluminium), adsorbed whole. Its O is bonded to 1 W of the surface; its Al is bonded to 2 W of the surface; 1 of its C is bonded to 1 W of the surface.", "structure_from": "r²SCAN+rVV10 in our DFT code relaxed it, after a search with a learned potential. It's the lowest structure found in which the adsorbate stays whole, but the search also met a lower product of a reaction. In that functional it lies at -2.99 eV from the clean slab and the free adsorbate.", "series": ["Core levels after adsorption of compounds of Al on bare W(110), changing the ligands", "Core levels after adsorption of AlMe2(OiPr) on the close-packed faces of bare metals, changing the metal", "Core levels after adsorption of AlMe2(OiPr) on the metals, nitrides and oxides that meet in selective deposition, changing the surface"], "slab": "The slab was cut from the bulk crystal, with 4 atomic layers. The lowest 2 are held at the bulk's places. Here its cell has 64 W, Al, 5 C, 13 H and O in all, on 1.13 nm², which makes 0.88 of the added species per nm².", "definition": "A binding energy is the energy that takes one electron out of that atom's core shell, with the other electrons relaxed and the nuclei held, as in the main line of an X-ray photoelectron spectrum (XPS). It counts from the Fermi level. For a shift from a gas, the clean face's work function is added. A shift is this line less the other, so that a positive one is a higher binding energy. Its initial-state part is the change in the depth of the shell's Kohn–Sham level without a hole, and its final-state part is the rest, which is negative where the hole is better screened. Satellites, multiplets and vibrations are left out.", "method": "Plane-wave PAW DFT in VASP 6.6.1, in r²SCAN, RPBE and PBEsol, all on that one structure, with a cutoff of 450 eV, real-space projectors, Gaussian smearing of 0.15 eV, a Γ-centred 3×3 mesh, and the Coulomb kernel cut off across the vacuum. The PAW files are W_sv_GW, Al_GW, C, H and O. Each energy is the difference of two self-consistent total energies, with and without the hole (ΔSCF). The hole is spherical and has no spin, and the rest of the core is frozen. The runs have no spin. The electron goes to the Fermi level. Our own classical correction, for a charge and its mirror image with the calculated dipole, takes out the repulsion of the hole's periodic images. Charges are Bader's, from critic2, and count the hole's own. They're only a rough guide to a shift, since a hole makes its atom's basin swell, and the border between two atoms of one element moves easily. So a species' gain of Bader electrons overstates what the hole draws from the slab, most of all where its atom is bonded to the surface. A bond here is a distance within about 0.4 Å of the sum of two covalent radii.", "scale": "The calculation gives only differences, so each functional is made to match one measured line of each element, which no shift depends on: Al 2p3/2 at 72.7 eV from the Fermi level in aluminium (as given by Preobrajenski et al., 2021); O 1s at 539.9 eV in H2O gas (as given by Ozaki et al., 2016); C 1s at 290.84 eV in CH4 gas (as given by Wang and Chong, 2025); W 4f7/2 at 31.4 eV from the Fermi level in tungsten (as given by the X-Ray Data Booklet).", "known_errors": "Our lab check was on faces of metals, clean and with atoms or small molecules. r²SCAN missed 19 measured shifts of the substrate's own top atoms by 0.07 eV on average, or 20% of their mean size (RPBE by 0.06 eV and PBEsol by 0.06 eV), and by 0.1 at most, and had the right sign in 15 of the 15 of 0.2 eV or more. It missed 34 binding energies by 0.20 eV on average, or 0.05% (RPBE by 0.26 eV and PBEsol by 0.27 eV), and by 0.7 at most. In a change of those from one species or surface to another it missed by 0.29 eV, or 23% of the changes' mean size. That met our own marks. It had no case like this one, with such a species on this sort of substrate, so these values' errors may be larger. The scale of Al is set in a metallic crystal, and carries over to other materials less well. On such scales r²SCAN's binding energies of gases were off from measurements by -0.1 to +0.1 eV for Sn, -1.2 to -0.3 eV for Ti, -1.1 to -0.3 eV for Cr, +0.3 to +0.4 eV for Fe and +0.2 to +0.9 eV for Co (at most 0.3%), and no other element was tested. A distance between such a line and another element's has that error too, and shifts between like compounds should be surer. On the molecules by which we chose the PAW files, r²SCAN's shifts differed on average from those of all-electron PySCF, whose whole core relaxes, by 0.15 eV for Al (6%; 6 molecules; 0.09 eV in the final-state part alone), 0.03 eV for O (2%; 8 molecules; 0.05 eV in the final-state part alone), 0.05 eV for C (1%; 10 molecules; 0.03 eV in the final-state part alone) and 0.07 eV for W (1%; 4 molecules; 0.03 eV in the final-state part alone). In tests on Al, Cu or Ru, a line moved by 0.02 eV on average and 0.07 at most with the holes twice as far apart, at the same coverage (6 holes, in PBEsol); by 0.01 eV on average and 0.02 at most with a finer k-mesh (6 holes, in PBEsol); by 0.04 eV on average and 0.14 at most with a cutoff of 600 eV and exact projectors (6 holes, in r²SCAN). At the top of a tall species the holes' distance moved one by 0.11 eV. No thicker slab of a metal was tested. No shift of a surface species from a free molecule was checked against measurements, and such a one also has the error of the face's vacuum level. The lines are for this coverage, and include the field of the species in the other cells. In three PBEsol tests outside metals, a quarter of the coverage moved a line by 0.14 to 0.37 eV, or 14 to 27% of the species' change to the vacuum level. A line also depends on its structure: bonds 0.02 Å shorter moved one molecule's Hf 4f by 0.22 eV.", "substrate": {"about": "Its own lines are of a hole in a supercell of 64 atoms of the bulk crystal, at the slab's calculated lattice. The scales' crystals have lattices of their own, so even a pure metal's line can differ a little from the one that sets its scale.", "binding_energy_eV": {"W 4f7/2": {"r²SCAN": 31.39, "RPBE": 31.39, "PBEsol": 31.39}}, "clean_face's_work_function_eV": {"r²SCAN": 4.92, "RPBE": 4.68, "PBEsol": 4.92}, "work_function_with_the_species_in_r²SCAN_eV": 4.07}, "lines": [{"line": "Al 2p3/2", "atom": "Al1", "which_is": "Al in AlMe2(OiPr), bonded to O and 2 C, and to 2 W of the surface", "atoms_like_it_with_itself": 1, "bond_lengths_ang": {"O": [1.84], "C": [1.96, 2.04], "surface W": [2.77, 2.79]}, "height_over_the_clean_face's_outermost_heavy_atom_ang": 2.3, "binding_energy_eV": {"r²SCAN": 72.7, "RPBE": 72.76, "PBEsol": 72.71}, "shifts": [{"from": "free AlMe2(OiPr)'s Al bonded to O and 2 C", "eV": {"r²SCAN": -1.82, "RPBE": -1.91, "PBEsol": -1.75}, "initial-state_part_in_r²SCAN_eV": 1.0, "final-state_part_in_r²SCAN_eV": -2.82}], "in_r²SCAN": {"bader_charge_without_and_with_the_hole_e": [2.18, 1.57], "species'_gain_of_bader_electrons_with_the_hole": 1.34, "correction_for_the_hole's_images_already_included_eV": -0.01}}, {"line": "O 1s", "atom": "O2", "which_is": "O in AlMe2(OiPr), bonded to C and Al, and to W of the surface", "atoms_like_it_with_itself": 1, "bond_lengths_ang": {"C": [1.45], "Al": [1.84], "surface W": [2.08]}, "height_over_the_clean_face's_outermost_heavy_atom_ang": 2.2, "binding_energy_eV": {"r²SCAN": 531.66, "RPBE": 531.67, "PBEsol": 531.85}, "shifts": [{"from": "free AlMe2(OiPr)'s O bonded to C and Al", "eV": {"r²SCAN": -0.22, "RPBE": -0.34, "PBEsol": -0.16}, "initial-state_part_in_r²SCAN_eV": 2.58, "final-state_part_in_r²SCAN_eV": -2.8}], "in_r²SCAN": {"bader_charge_without_and_with_the_hole_e": [-1.34, -0.83], "species'_gain_of_bader_electrons_with_the_hole": 0.66, "correction_for_the_hole's_images_already_included_eV": -0.02}}, {"line": "C 1s", "atom": "C3", "which_is": "C in AlMe2(OiPr), bonded to 3 H and Al, and to W of the surface", "atoms_like_it_with_itself": 1, "bond_lengths_ang": {"H": [1.09, 1.1, 1.11], "Al": [2.04], "surface W": [2.5]}, "height_over_the_clean_face's_outermost_heavy_atom_ang": 2.6, "binding_energy_eV": {"r²SCAN": 283.4, "RPBE": 283.48, "PBEsol": 283.54}, "shifts": [{"from": "free AlMe2(OiPr)'s C bonded to 3 H and Al (the one at 289.62 eV in r²SCAN, 1.95 Å from its heavy neighbour)", "eV": {"r²SCAN": -1.31, "RPBE": -1.44, "PBEsol": -1.27}, "initial-state_part_in_r²SCAN_eV": 1.63, "final-state_part_in_r²SCAN_eV": -2.94}], "in_r²SCAN": {"bader_charge_without_and_with_the_hole_e": [-0.76, -1.42], "species'_gain_of_bader_electrons_with_the_hole": 0.73, "correction_for_the_hole's_images_already_included_eV": -0.02}}, {"line": "C 1s", "atom": "C4", "which_is": "C in AlMe2(OiPr), bonded to H, O and 2 C", "atoms_like_it_with_itself": 1, "bond_lengths_ang": {"H": [1.11], "O": [1.45], "C": [1.51, 1.51]}, "height_over_the_clean_face's_outermost_heavy_atom_ang": 3.1, "binding_energy_eV": {"r²SCAN": 286.24, "RPBE": 286.2, "PBEsol": 286.25}, "shifts": [{"from": "free AlMe2(OiPr)'s C bonded to H, O and 2 C", "eV": {"r²SCAN": -0.74, "RPBE": -0.9, "PBEsol": -0.77}, "initial-state_part_in_r²SCAN_eV": 1.62, "final-state_part_in_r²SCAN_eV": -2.36}], "in_r²SCAN": {"bader_charge_without_and_with_the_hole_e": [0.5, -0.6], "species'_gain_of_bader_electrons_with_the_hole": 0.54, "correction_for_the_hole's_images_already_included_eV": -0.05}}, {"line": "C 1s", "atom": "C5", "which_is": "C in AlMe2(OiPr), bonded to 3 H and Al", "atoms_like_it_with_itself": 1, "bond_lengths_ang": {"H": [1.09, 1.09, 1.1], "Al": [1.96]}, "height_over_the_clean_face's_outermost_heavy_atom_ang": 3.9, "binding_energy_eV": {"r²SCAN": 283.35, "RPBE": 283.45, "PBEsol": 283.46}, "shifts": [{"from": "free AlMe2(OiPr)'s C bonded to 3 H and Al", "eV": {"r²SCAN": -1.27, "RPBE": -1.39, "PBEsol": -1.25}, "initial-state_part_in_r²SCAN_eV": 0.73, "final-state_part_in_r²SCAN_eV": -2.0}], "in_r²SCAN": {"bader_charge_without_and_with_the_hole_e": [-0.71, -1.37], "species'_gain_of_bader_electrons_with_the_hole": 0.65, "correction_for_the_hole's_images_already_included_eV": -0.11}}, {"line": "C 1s", "atom": "C6", "which_is": "C in AlMe2(OiPr), bonded to 3 H and C", "atoms_like_it_with_itself": 2, "bond_lengths_ang": {"H": [1.09, 1.09, 1.09], "C": [1.51]}, "height_over_the_clean_face's_outermost_heavy_atom_ang": 3.8, "binding_energy_eV": {"r²SCAN": 284.76, "RPBE": 284.81, "PBEsol": 284.75}, "shifts": [{"from": "free AlMe2(OiPr)'s C bonded to 3 H and C", "eV": {"r²SCAN": -0.61, "RPBE": -0.76, "PBEsol": -0.66}, "initial-state_part_in_r²SCAN_eV": 1.27, "final-state_part_in_r²SCAN_eV": -1.88}], "in_r²SCAN": {"bader_charge_without_and_with_the_hole_e": [-0.02, -1.12], "species'_gain_of_bader_electrons_with_the_hole": 0.41, "range_of_the_like_atoms'_initial-state_shifts_from_this_one_eV": [0.0, 0.18], "correction_for_the_hole's_images_already_included_eV": -0.1}}, {"line": "W 4f7/2", "atom": "W7", "which_is": "surface W bonded to 10 W, and to C and Al of the species", "atoms_like_it_with_itself": 1, "bond_lengths_ang": {"W": "2.73 to 3.22", "species C": [2.5], "species Al": [2.79]}, "height_over_the_clean_face's_outermost_heavy_atom_ang": 0.1, "binding_energy_eV": {"r²SCAN": 31.31, "RPBE": 31.31, "PBEsol": 31.34}, "shifts": [{"from": "the substrate's own line", "eV": {"r²SCAN": -0.08, "RPBE": -0.08, "PBEsol": -0.05}, "initial-state_part_in_r²SCAN_eV": 0.07, "final-state_part_in_r²SCAN_eV": -0.15}], "in_r²SCAN": {"bader_charge_without_and_with_the_hole_e": [0.11, -0.5], "correction_for_the_hole's_images_already_included_eV": 0.0}}, {"line": "W 4f7/2", "atom": "W8", "which_is": "surface W bonded to 10 W, and to Al of the species", "atoms_like_it_with_itself": 1, "bond_lengths_ang": {"W": "2.66 to 3.18", "species Al": [2.77]}, "height_over_the_clean_face's_outermost_heavy_atom_ang": 0.0, "binding_energy_eV": {"r²SCAN": 31.01, "RPBE": 31.03, "PBEsol": 31.06}, "shifts": [{"from": "the substrate's own line", "eV": {"r²SCAN": -0.38, "RPBE": -0.36, "PBEsol": -0.33}, "initial-state_part_in_r²SCAN_eV": -0.25, "final-state_part_in_r²SCAN_eV": -0.13}], "in_r²SCAN": {"bader_charge_without_and_with_the_hole_e": [-0.44, -1.03], "correction_for_the_hole's_images_already_included_eV": 0.0}}, {"line": "W 4f7/2", "atom": "W9", "which_is": "surface W bonded to 10 W, and to O of the species", "atoms_like_it_with_itself": 1, "bond_lengths_ang": {"W": "2.73 to 3.22", "species O": [2.08]}, "height_over_the_clean_face's_outermost_heavy_atom_ang": 0.1, "binding_energy_eV": {"r²SCAN": 31.5, "RPBE": 31.49, "PBEsol": 31.52}, "shifts": [{"from": "the substrate's own line", "eV": {"r²SCAN": 0.11, "RPBE": 0.1, "PBEsol": 0.13}, "initial-state_part_in_r²SCAN_eV": 0.24, "final-state_part_in_r²SCAN_eV": -0.13}], "in_r²SCAN": {"bader_charge_without_and_with_the_hole_e": [0.31, -0.28], "correction_for_the_hole's_images_already_included_eV": 0.0}}], "agreement_of_the_functionals": {"shifts_whose_sign_they_agree_on": 8, "shifts_whose_sign_they_disagree_on": 0, "other_shifts_within_0.1_eV_of_zero_in_one_or_more": 1, "their_mean_span": "0.12 eV, or 16% of the shifts' mean size"}, "clean_face's_top_atoms'_binding_energies_in_r²SCAN_eV": ["W bonded to 10 W, 0.0 Å deep: 31.16", "W bonded to 14 W, 2.2 Å deep: 31.40"], "structure": {"about": "In Å, with z along the outward normal. The atoms with lines are numbered, and the rest of the species and the slab's nearest atoms follow.", "cell_ang": [[10.951, 0.0, 0.0], [-3.65, 10.325, 0.0], [0.0, 0.0, 22.0]], "atoms": ["Al1 0.00 0.00 0.00", "O2 -1.74 -0.57 -0.16", "C3 -0.04 2.03 0.25", "C4 -2.80 -0.93 0.76", "C5 0.91 -0.83 1.52", "C6 -2.48 -2.24 1.42", "W7 0.25 1.69 -2.21", "W8 1.14 -0.89 -2.36", "W9 -1.61 -0.93 -2.21", "H 0.91 -1.92 1.45", "H 0.45 -0.55 2.48", "H 1.96 -0.51 1.56", "H 0.09 2.97 -0.31", "H 0.78 2.08 0.98", "H -1.00 2.15 0.77", "C -3.02 0.22 1.72", "H -3.85 -0.01 2.39", "H -3.27 1.13 1.17", "H -2.13 0.39 2.33", "H -3.71 -1.05 0.14", "H -2.30 -3.02 0.67", "H -1.59 -2.15 2.05", "H -3.32 -2.56 2.04", "W -0.69 4.29 -2.37", "W -4.36 -0.92 -2.36", "W 2.05 0.40 -4.51", "W 0.21 -2.19 -4.51", "W 2.05 -3.47 -2.35", "W 2.98 1.68 -2.35", "W 3.87 -0.90 -2.35", "W -0.68 -3.49 -2.37", "W 1.15 2.97 -4.51", "W -2.51 -2.20 -4.52", "W -2.54 1.70 -2.37", "W -0.68 0.38 -4.50", "W 2.96 -2.19 -4.52", "W 2.06 4.27 -2.36", "W -3.43 -3.50 -2.36", "W -3.41 0.38 -4.50", "W -1.58 2.96 -4.50"]}, "run_times": ["the ground state of a slab in VASP, in PBEsol and then RPBE and then r²SCAN (84 atoms): 4,997 s on 16 vCPUs (AMD EPYC).", "a core hole of a slab in VASP, in PBEsol and then RPBE and then r²SCAN, 9 runs (84 atoms): 4,162 to 9,719 s each on 16 vCPUs (AMD EPYC, Intel Xeon)."]}